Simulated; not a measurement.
{"formula": "LaCuO2", "space_group": "R-3m", "property": "core-level binding energy in X-ray photoemission", "of": {"line": "O 1s"}, "method": {"name": "HSE06 without the valence electrons' spin–orbit coupling, with a core electron taken out of one atom in a supercell of 64 atoms, and the valence electrons relaxed (ΔSCF)", "program": "dft", "known_error": "In our tests without moments, this calculation in HSE06 missed 25 measured lines of B to Ti by 0.45 eV on average, mostly on the low side."}, "notes": ["The hole leaves the supercell charged. The DFT code adds 0.43 eV for its periodic images, with the electrons' permittivity of 4.2 to 4.8 that it gives in r²SCAN.", "Counted from the valence band's top, an energy tells as much of that top as of the atom's charge, and a spectrum that is counted from the Fermi level would lie higher.", "The energies are the calculation's own, with no measured line to set their scale. In the supercell, the DFT code's search for a lower state of the electrons was off. Satellites, vibrations and surfaces are left out.", "The remaining notes are on the crystal's structure and ground state.", "r²SCAN binds monovalent Cu in oxides too weakly against divalent Cu and the metal, by about 0.1 eV for each Cu atom in our test against measurement. So it makes Cu₂O unstable against CuO and Cu, though the real one is stable.", "r²SCAN puts Cu's and Ag's filled d levels too high, so such a compound's gap is typically 0.8 to 1.5 eV too narrow, and can close."], "structure": {"cell": {"a": 3.852, "c": 16.89}, "sites": [["La", "3a", 0, 0, 0], ["Cu", "3b", 0, 0, 0.5], ["O", "6c", 0, 0, 0.3937]], "relaxed_in": "r²SCAN", "starting_structure": "a measured one from the Crystallography Open Database"}, "values": {"binding_energy_from_the_valence_band_top_eV": 527.34, "counted_from": "the valence band's top"}, "ground_state": {"method": "r²SCAN", "program": "dft", "energy_above_hull_meV_per_atom": 19, "magnetic_order": "none"}, "notes_on_the_results": {"notes": ["The same calculation in plain r²SCAN gives 528.87 eV. Part of that difference is the core's own, and alike in all of the element's crystals.", "The energies include +0.05 eV, by which a finer search of the k-points moves their zero in the ground state's own functional."]}, "run_times": {"this_property": ["HSE06 single point (4 atoms, 64 k-points): 14 s on 16 vCPUs (AMD EPYC).", "r²SCAN DFPT permittivity and Born charges with their ground state (4 atoms, 256 k-points, 256-point k-mesh for the field's response in a reduced basis): 2.3 min on 4 vCPUs (Intel Xeon).", "pydefect, image-charge correction: 2 s on 4 vCPUs (AMD EPYC).", "HSE06 ΔSCF core-level binding energy from a ground state and a spin-polarised core-hole run (64 atoms, 4 k-points): 18 min on 16 vCPUs (AMD EPYC).", "r²SCAN single point (4 atoms, 64 k-points): 3 s on 4 vCPUs (Intel Xeon).", "r²SCAN ΔSCF core-level binding energy from a ground state and a spin-polarised core-hole run (64 atoms, 4 k-points): 61 s on 16 vCPUs (Intel Xeon).", "Together these used 5.3 vCPU-hours."]}}